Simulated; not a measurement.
{"formula": "LaY3Pt2", "space_group": "Pmc2_1", "property": "optical response and colour of a metal", "method": {"name": "r²SCAN", "program": "dft", "known_error": "In our tests on 21 metals, its reflectance near 633 nm missed the measured one by 4 percentage points in the median, but by 19 to 28 in copper, TiN and AuAl₂, and in an earlier test by 38 in VN."}, "notes": ["The spectrum is that of independent particles, without local fields or spin–orbit coupling. The free electrons' damping isn't calculated, but taken as 0.1 eV. The transitions between bands are smeared by 0.1 eV, and their lifetimes, which would smooth peaks and dips, are left out.", "A reflectance is a flat surface's at normal incidence, and the colour is that of its mirror reflection in daylight. They and ε are means over polarisations. The film is free-standing and has that mean ε, and the sunlight is AM1.5G. The sphere is far smaller than the wavelength, and a value for a range is a mean over photon energy.", "r²SCAN misplaces the f levels of La, so the transitions from or to them are unreliable.", "The lowest plasmon is taken as the first energy at which ε₁ rises through zero with an ε₂ under 2, or under 5 if that zero is sharp. The strongest peak of energy loss can lie far higher. Over 8 eV ε₁ often grazes zero, so the plasmon can be many eV wide, and another zero could have counted. Its energy hasn't been tested against measurement."], "structure": {"cell": {"a": 4.853, "b": 8.93, "c": 7.219}, "sites": [["La", "2a", 0, 0.0821, 0], ["Y", "2a", 0, 0.3405, 0.3643], ["Y", "2b", 0.5, 0.1752, 0.6444], ["Y", "2b", 0.5, 0.4212, 0.0155], ["Pt", "2a", 0, 0.3419, 0.7623], ["Pt", "2b", 0.5, 0.1678, 0.2552]], "relaxed_in": "r²SCAN", "starting_structure": "a calculated one from the Alexandria database"}, "values": {"unscreened_plasma_energy_of_free_electrons_eV": 2.13, "least_unscreened_plasma_energy_over_polarisations_eV": 1.7, "polarisation_of_plasmon_and_onset": "along a", "lowest_plasmon_eV": 12.35, "interband_onset_eV": null, "reflectance_percent": {"450 nm": 41, "550 nm": 54, "633 nm": 56, "650 nm": 55}, "permittivity_at_633_nm": {"ε1": -2.6, "ε2": 19}, "interband_ε2": {"0.5 eV": 85, "0.75 eV": 41, "1 eV": 22, "1.25 eV": 17, "1.5 eV": 20, "2 eV": 18, "3 eV": 7.7, "5 eV": 10}, "plasmonic_quality_−ε1/ε2_at_633_nm": 0.14, "colour_CIELAB": {"L*": 78, "a*": -1, "b*": 13, "C*": 13}, "sunlight_absorbed_by_an_opaque_piece_percent": 46, "daylight_through_a_10_nm_film_percent": 31, "width_of_hyperbolic_range_eV": 0.0, "absorption_of_a_small_sphere_in_water_um2_per_um3": {"400 to 700 nm": 23, "700 to 1350 nm": 6.7}, "mean_interband_ε2_from_800_to_2500_nm": 32}, "ground_state": {"method": "r²SCAN", "program": "dft", "energy_above_hull_meV_per_atom": 11, "magnetic_order": "none"}, "notes_on_the_results": {"notes": ["The free electrons' plasma energy is 2.13 eV (2.5 along a, 2.1 along b and 1.7 along c). The plasmon is given for light polarised along a, where the crystal conducts best. That polarisation's ε₁ first rises through zero at 1.24 eV, but with an ε₂ of 15 that is too damped to count as a plasmon. The lowest zero that is sharp, or has little loss, is the plasmon at 12.35 eV.", "Up to 8 eV, the mean ε₂ of the transitions between bands has a local peak of 10 at 4.8 eV. For light polarised along a, the ε₂ of the transitions between bands is already over 1 at 0.3 eV, the lowest energy that is looked at, so no onset is given. A clear window, in which it stays under 1 just above the plasmon, is looked for only where the plasmon lies under 5 eV.", "At 633 nm, depending on the polarisation, it reflects 55% along a, 54% along b and 57% along c, a contrast of 3 points.", "Between 0.5 and 5 eV, a small sphere of it in water absorbs with its most prominent peak at 3.08 eV, where its cross-section for each volume is 33 μm² per μm³ and ε is −0.63 + 6.3i for the polarisation that absorbs most. By 5 eV that cross-section has risen further, to 49. The sphere's plasmon needs ε₁ near −3.5 and a small ε₂.", "From 2.65 eV to 3.12 eV, ε₁ is negative for one polarisation and positive for another, and that is the widest of several such stretches. But to count as hyperbolic it has to be larger in size than ε₂ in both, and no such range is 0.05 eV wide. Within that stretch it comes nearest at 2.92 eV, where ε is 1.8 + 6.5i along a, 1.3 + 9.7i along b and −2.1 + 7.7i along c."]}, "run_times": {"this_property": ["r²SCAN single point with independent-particle optics (12 atoms, 200 k-points, 100-point k-mesh for the optics, 242 bands, k·p interpolation between the k-points): 4.2 min on 4 vCPUs (AMD EPYC)."]}}